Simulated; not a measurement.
{"formula": "BaZnSbF7", "space_group": "P2_1/c", "property": "Mössbauer parameters", "of": {"nucleus": "121Sb"}, "method": {"name": "r²SCAN", "program": "dft", "known_error": "In our tests its isomer shifts missed 16 measured ones by 0.5 mm/s on average, and its quadrupole couplings missed 83 measured ones of various elements, three of them Sb's, by 10% in the median."}, "notes": ["The parameters are for atoms at rest. Velocities are for the γ ray of 37.13 keV. The coupling is eQVzz, for the ground level's tabulated quadrupole moment Q of −543 mb (Stone, IAEA, INDC(NDS)-0833, 2021).", "The isomer shift is against InSb, from the density at the nucleus by a straight line that is fitted to the measured shifts of 16 sites. In our tests that line put InSb itself at +0.47 mm/s, and not at zero. How well it ranks similar crystals hasn't been tested.", "Spin–orbit coupling is left out, which can move the gradients at and beside Sb. In our tests it moved some heavy elements' by next to nothing, and Bi's in Bi₂Se₃ by over half.", "The remaining notes are on the crystal's structure and ground state.", "The gap of a halide in r²SCAN is typically 25 to 35% too narrow, by our tests."], "caution": "The crystal's structure or ground state is in some doubt; see the notes after the results.", "structure": {"cell": {"a": 5.329, "b": 11.173, "c": 9.878, "beta": 94.02}, "sites": [["Ba", "4e", 0.2412, 0.1582, 0.0358], ["Zn", "4e", 0.1998, 0.6497, 0.7853], ["Sb", "4e", 0.2792, 0.5774, 0.1412], ["F", "4e", 0.0028, 0.6967, 0.2217], ["F", "4e", 0.1423, 0.5668, 0.6158], ["F", "4e", 0.1376, 0.1219, 0.6341], ["F", "4e", 0.3151, 0.7279, 0.9546], ["F", "4e", 0.3568, 0.0076, 0.3649], ["F", "4e", 0.345, 0.5305, 0.3369], ["F", "4e", 0.4836, 0.7736, 0.7098]], "relaxed_in": "r²SCAN", "starting_structure": "a calculated one from the Materials Project"}, "values": {"sites": {"Sb": {"isomer_shift_mm_per_s": -8.95, "quadrupole_coupling_mm_per_s": 9.87, "Vzz_1e21_V_per_m2": -22.5, "asymmetry": 0.24, "Vzz_axis": "at 33° to its shortest bond (to F)"}}}, "ground_state": {"method": "r²SCAN", "program": "dft", "energy_above_hull_meV_per_atom": 54, "magnetic_order": "none"}, "notes_on_the_results": {"notes": ["By Löwdin's projections, Sb's valence shell holds 1.81 s and 1.45 p electrons, of which the p orbital along the axis of Vzz holds 0.59 electrons, and the two across it 0.43 each on average. These counts move charge from anions to cations, so they compare only between sites with like neighbours, and to about 0.03 electron. In our tests an imbalance of under 0.2 electron followed the gradient poorly. In a few test crystals an s electron was worth about −19 mm/s of shift, and a p electron +1.", "The remaining notes are on the crystal's structure and ground state.", "The crystal's relaxation moved far from the starting structure."]}, "run_times": {"this_property": ["r²SCAN single point with electric field gradients (40 atoms, 72 k-points): 20 s on 16 vCPUs (AMD EPYC).", "r²SCAN single point (40 atoms, 72 k-points): 47 s on 16 vCPUs (Intel Xeon).", "Together these used 18 vCPU-minutes."]}}